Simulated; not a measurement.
{"formula": "HgCdS2", "space_group": "Pmn2_1", "property": "point defect", "of": {"defect": "Li on Hg's site"}, "method": {"name": "r²SCAN+rVV10 supercell at one k-point, searched from several starting structures in PBEsol, corrected for its size, and set against HSE06's band edges", "program": "VASP 6.6.1, with our DFT code for the band edges and the permittivity, and pydefect 0.10.1 for the correction", "known_error": "Twenty-four acceptors' levels were 0.26 eV from measured ones on average, and mostly too deep; formation energies were 0.5 eV off for Schottky and Frenkel pairs, nearly all in halides, and a like calculation of neutral oxygen vacancies was 0.8 eV off."}, "notes": ["Charges from +1 to −1 were calculated, in a supercell of 48 atoms whose images lie 9.9 Å apart. There, at one mean-value k-point, away from Γ, VASP relaxed eight defect structures with PBEsol, and then, with r²SCAN+rVV10, the best at each charge that the defect held. A relaxation stops, often at its first step in the second functional, once it is predicted to gain under 4 meV more in the first or 8 meV in the second, and that gain is counted. One that runs out of steps may have up to 50 meV left. The size correction (after Kumagai and Oba) uses a static permittivity of 12.4 to 14.1 by axis.", "The remaining notes are on the crystal's structure and ground state.", "Without spin–orbit coupling, a narrow gap in r²SCAN+rVV10 of a compound of Sb, Te, Hg or Tl can be too wide as well as too narrow."], "caution": "Some of these results are doubtful; see the notes after them.", "structure": {"cell": {"a": 4.162, "b": 7.18, "c": 6.78}, "sites": [["Hg", "2a", 0, 0.0849, 0], ["Cd", "2a", 0, 0.4174, 0.4981], ["S", "2a", 0, 0.0846, 0.6222], ["S", "2a", 0, 0.4207, 0.1242]], "relaxed_in": "r²SCAN+rVV10", "starting_structure": "a calculated one from the Alexandria database"}, "values": {"host_band_gap_eV": 1.24, "stable_charges": [1, -1], "transition_levels": [{"charges": "+1/-1", "above_valence_band_eV": 0.21, "below_conduction_band_eV": 1.03}], "formation_energy_with_fermi_level_at_valence_band_top_eV": {"+1": 0.52, "-1": 0.95}, "formation_energy_with_fermi_level_in_mid_gap_eV": 0.33, "growth_for_these_energies": {"favours_the_defect": "most", "chemical_potentials_from_elements_at_0_K_eV": {"Li": -2.27, "Hg": -0.48}, "in_equilibrium_with": ["the phases into which the crystal would decompose, in its place", "elemental S", "solid CdS from the Materials Project", "solid Li₂S from the Materials Project"]}}, "ground_state": {"method": "r²SCAN+rVV10", "program": "our DFT code", "energy_above_hull_meV_per_atom": 25, "magnetic_order": "none"}, "notes_on_the_results": {"notes": ["Aligned by the mean electrostatic potential, HSE06's valence-band top lies 0.35 eV below r²SCAN+rVV10's, and its conduction-band bottom 0.29 eV above r²SCAN+rVV10's, whose gap is 0.61 eV with the supercell's settings. These values leave out spin–orbit coupling, which narrows the ground state's gap by 0.02 eV. Unless it is said below, a deep level stays put while those edges move, so its depth changes by that edge's shift.", "The level (+1/−1) takes more than one electron at once (negative U), and there the charge 0 lies 0.17 eV higher by a hydrogen-like estimate.", "At a charge of −1, it has 4 S at 2.42 to 2.45 Å, where Hg had 4 S at 2.55 Å. At a charge of +1, it has 4 S at 2.31 to 2.40 Å, where Hg had 4 S at 2.55 Å, and lies 0.4 Å off the site, and 2 S atoms have moved 1.1 Å off their sites.", "These energies put the crystal 25 meV per atom above its competing phases of other formulas, which is within the functional's error, so it is taken as level with them, which narrows the chemical potentials' range or fixes them.", "With the Fermi level less than 0.29 eV below the conduction-band bottom its energy is below zero, so it would form until it had pushed the Fermi level back.", "Places off the site weren't searched at a charge of −1, and so small an ion may lie lower at one. This Li has no valence electron left to give once the defect's charge is −1, so at +1 the further holes are on the host's atoms, some of which may have formed a new bond. Only the nearest neighbours are listed, so longer bonds may be left out."]}, "run_times": {"this_property": ["Our DFT code, r²SCAN single point, 2 runs (8 atoms): 9 s (54 k-points) and 19 s (180 k-points) on 4 vCPUs (AMD EPYC).", "Our DFT code, r²SCAN single point with band energies (8 atoms, 128 k-points, bands at 142 k-points): 17 s on 16 vCPUs (AMD EPYC).", "Our DFT code, r²SCAN single point with band energies, 2 runs (8 atoms, bands at 4 k-points): 15 s (108 k-points) and 17 s (128 k-points) on 4 vCPUs (AMD EPYC).", "Our DFT code, HSE06 single point (8 atoms, 108 k-points): 58 s on 16 vCPUs (AMD EPYC).", "Our DFT code, r²SCAN DFPT Γ-point phonons, permittivity and Born charges with their ground state (8 atoms, 180 k-points, further k-points of its own for the field's response): 65 s on 16 vCPUs (AMD EPYC).", "pydefect, finite-size charge corrections, 7 runs: 1 to 2 s each on 4 vCPUs (AMD EPYC), summing to 13 s.", "Its runs, timed or not, include those on the perfect crystal, and any on an element, but not those behind its hull of competing phases."]}}